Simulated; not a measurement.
{"material": "amorphous Si₂N₂O", "defect": "Cd in place of Si", "method": "These results are calculated by density functional theory, in the hybrid HSE06 unless a key names another functional. The film is modelled by 6 periodic cells, with no surface, which were chosen from 32 for a low energy, a wide gap and few dangling bonds. First the learned potential PET-MAD-S 1.6 quenched 1 from the melt at about 60 K/ps, with springs to keep hot anions from pairing; learned NEP potentials quenched 5 from the melt at about 4 K/ps and a chosen density, with springs against gas molecules, and the learned PET-MAD-S 1.6 annealed those. r²SCAN then aged each by keeping whichever of over 100 local disturbances lowered it, and r²SCAN+rVV10 relaxed it to zero stress. Plain r²SCAN then relaxed its atoms once more. Each site is a random Si atom of a cell. The film only relaxes about the defect, and isn't melted or annealed with it, so an impurity that was there during growth may be bonded otherwise. Our plane-wave PAW DFT code relaxed each charge at fixed volume and spin, first in r²SCAN (500 eV) from distorted starts and from the neighbouring charges' structures, and then in HSE06 (450 eV) from the best of those, at the k-point (¼, ¼, ¼), with Γ too for the band edges. Spin–orbit coupling and zero-point motion are left out. Charged cells have Kumagai and Oba's correction, and vertical levels that of Gake et al., both in our own code, with the film's dielectric constants from perturbation theory in r²SCAN, at Γ in one to three of its cells.", "known_error": "In our tests, mostly on vacancies, H and main-group guests in oxides and nitrides, a site's thermodynamic level in HSE06 moved by 0.05 eV in VASP at the same structures (root mean square), by 0.2 in a cell four times as large, and by 0.2 with 60% more starts, which moved a mean of six sites by 0.1. Most hardly moved, and a few by 1 eV or more. Those starts moved HSE06's vertical levels by 0.4 eV, and formation energies in both HSE06 and r²SCAN by 0.2, apart from two sites in Si₃N₄. Where we compared them, HSE06's gaps of such cells lay from about 1.5 eV under measured ones (SiO₂ and AlN) to about 1 over (Nb₂O₅), so whether a level near an edge is in a real film's gap isn't settled.", "check_against_measurements": "We found no measured level of an identified defect in an amorphous nitride. In HSE06, eleven vertical levels in amorphous oxides were 0.9 eV from measured absorption, photoemission and detrapping energies (root mean square), which misses our bar of 0.6, though an absorption also has the attraction that these leave out. The error in a change was 1.2 eV, against 2.1 for predicting none. HSE06's thermodynamic levels in two silicate glasses failed against redox potentials in melts: under 80% of pairs were in order, and changes were worse than predicting none. A melt compensates each charge and these cells don't, and the errors follow the defect's charge, by about 1 eV for each unit.", "definitions": "A level is the Fermi level at which two relaxed charges are equal in energy, whatever barrier lies between them. A vertical level keeps the atoms of its first charge, and has no attraction between electron and hole. Each method's edges are its own highest filled and lowest empty levels of the same cell with nothing added. They can be tail states, and they and the film's own traps can lie on the miscoordinated atoms that a fast quench leaves. U is the level at which a charge gains an electron less that at which it loses one. It is given only at sites where every carrier is on or beside the defect, and the spin on the Cd changes in both steps with no bond between anions made or broken, so its mean needn't be the difference of the mean levels. A carrier counts as spread if under about half of it lies in a sphere of 15 atoms' volume. So small a cell can't hold a shallow, hydrogen-like state. A state with no unpaired electron is spin-restricted. Each method has its own state of each charge, which is the lowest that it found, except that one with a spread carrier has to be 0.7 eV lower to count, and one with a carrier trapped elsewhere 0.5 eV. Charges that weren't tried can be lower, as the film itself can trap further carriers. A bond is any contact within 0.45 Å of the covalent radii's sum that no third atom bridges at over 80°. Formation energies have the Fermi level at the method's own valence edge, and exchange atoms with hcp Cd and Si. They leave out what the glass itself gained, where undoing the defect shows a gain. If the Cd held all the change, its formal valence would be the charge plus 4. An atom's spin or share is that in its Voronoi cell.", "charges_tried": ["0", "−1", "−2"], "site": "2 of 6", "place_angstrom": [3.78, 10.08, 6.59], "bonds_of_the_Si_that_was_there_in_r2scan": "O at 1.61, O at 1.66, N at 1.69, N at 1.79 Å", "the_host_cells_atoms_by_number_of_bonds_in_r2scan": {"N": {"3": 44}, "O": {"2": 21, "3": 1}, "Si": {"4": 43, "5": 1}}, "structure_before_relaxing_made_from_the_r2scan_host": {"lattice_angstrom": [[11.263, -0.016, 0.034], [-0.017, 10.903, 0.056], [0.034, 0.056, 10.665]], "positions_angstrom": {"N1": [6.02, 0.72, 3.54], "N2": [8.65, 7.94, 7.77], "N3": [4.71, 7.51, 4.01], "N4": [7.74, 3.04, 8.18], "N5": [6.32, 3.41, 5.76], "N6": [2.37, 7.29, 5.45], "N7": [6.5, 10.7, 0.97], "N8": [9.62, 5.68, 1.91], "N9": [10.69, 3.6, 8.2], "N10": [6.73, 6.62, 5.93], "N11": [1.25, 10.53, 1.09], "N12": [2.36, 8.03, 0.31], "N13": [1.79, 3.39, 8.07], "N14": [4.74, 6.95, 9.86], "N15": [2.64, 7.97, 8.29], "N16": [6.69, 5.69, 8.48], "N17": [4.61, 8.49, 6.54], "N18": [7.08, 6.24, 0.83], "N19": [3.99, 10.61, 2.2], "N20": [11.16, 1.14, 9.6], "N21": [6.16, 3.87, 10.51], "N22": [10.05, 3.63, 3.53], "N23": [0.13, 8.1, 6.72], "N24": [7.45, 0.67, 6.04], "N25": [9.88, 1.01, 4.5], "N26": [3.45, 3.3, 0.99], "N27": [0.91, 2.76, 0.24], "N28": [10.05, 10.53, 7.37], "N29": [9.3, 9.41, 5.38], "N30": [0.41, 9.38, 9.29], "N31": [7.08, 8.58, 10.02], "N32": [9.05, 10.04, 9.87], "N33": [0.37, 3.45, 5.36], "N34": [3.88, 5.75, 7.33], "N35": [4.93, 4.99, 4.56], "N36": [2.87, 6.47, 2.73], "N37": [0.07, 6.18, 4.13], "N38": [4.34, 9.75, 10.13], "N39": [4.14, 2.52, 3.79], "N40": [4.3, 4.11, 8.98], "N41": [4.5, 10.82, 5.25], "N42": [9.05, 2.83, 6.14], "N43": [6.81, 9.15, 4.66], "N44": [0.33, 7.7, 1.61], "O45": [0.87, 5.58, 6.73], "O46": [2.13, 9.99, 6.81], "O47": [8.67, 4.71, 10.08], "O48": [5.34, 8.25, 1.4], "O49": [2.15, 9.01, 3.32], "O50": [10.62, 1.09, 1.84], "O51": [9.45, 7.24, 10.31], "O52": [1.65, 5.37, 0.57], "O53": [4.24, 11.06, 7.78], "O54": [6.55, 0.19, 8.98], "O55": [9.15, 7.69, 3.39], "O56": [7.66, 3.94, 2.01], "O57": [3.64, 3.22, 6.32], "O58": [5.13, 4.85, 2.14], "O59": [8.9, 5.35, 7.1], "O60": [8.79, 10.11, 2.89], "O61": [8.21, 1.54, 2.19], "O62": [2.38, 0.68, 3.57], "O63": [4.5, 1.57, 9.88], "O64": [5.68, 2.27, 1.63], "O65": [7.86, 5.13, 4.17], "O66": [1.39, 3.97, 2.74], "Si67": [9.17, 3.78, 7.54], "Si68": [4.98, 9.83, 1.1], "Si69": [5.76, 7.96, 5.31], "Si70": [7.27, 4.25, 9.29], "Si71": [7.35, 10.28, 10.2], "Si72": [10.47, 6.95, 2.75], "Si73": [2.31, 10.43, 2.49], "Si74": [4.16, 0.69, 3.67], "Si75": [7.44, 2.35, 6.53], "Si76": [3.55, 8.22, 9.74], "Si77": [7.74, 6.49, 7.34], "Si78": [1.84, 6.79, 1.35], "Si79": [8.65, 8.37, 9.45], "Si80": [8.77, 5.95, 0.44], "Si81": [2.97, 7.76, 3.92], "Si82": [6.52, 4.7, 1.21], "Si83": [4.6, 3.12, 10.29], "Si84": [6.26, 10.78, 5.0], "Si85": [4.7, 3.4, 5.12], "Si86": [1.82, 3.86, 1.15], "Si87": [3.39, 7.29, 6.86], "Si88": [8.44, 8.99, 4.02], "Si89": [8.8, 4.58, 2.96], "Si90": [10.44, 10.63, 9.03], "Si91": [3.3, 4.08, 7.65], "Si92": [0.54, 2.77, 9.19], "Si93": [6.69, 1.04, 2.08], "Si94": [9.17, 0.13, 5.87], "Si95": [4.92, 0.19, 9.16], "Si96": [4.42, 5.98, 3.3], "Si97": [4.96, 5.7, 8.7], "Si98": [6.57, 5.06, 5.15], "Si99": [0.39, 1.11, 0.57], "Si100": [9.43, 0.71, 2.86], "Si101": [6.05, 7.44, 0.16], "Si102": [0.29, 4.42, 3.88], "Si103": [0.62, 4.0, 6.96], "Si104": [0.92, 8.96, 0.34], "Si105": [0.73, 6.83, 5.68], "Si106": [1.29, 8.92, 7.8], "Si107": [9.85, 8.82, 6.84], "Si108": [4.48, 3.11, 2.29], "Si109": [10.15, 2.64, 4.91], "Cd110": [3.78, 10.08, 6.59]}}, "gap_in_hse06_ev": 4.63, "gap_in_r2scan_ev": 3.67, "levels": [{"charges": "0/−1", "above_valence_edge_in_hse06_ev": 2.06, "below_conduction_edge_in_hse06_ev": 2.57, "above_valence_edge_in_r2scan_ev": 1.21, "notes_on_hse06": ["Here a carrier lies mainly on the film's atoms beyond the defect's first neighbours at charge −1, in a trap that the film has anyway or that the defect made."]}, {"charges": "−1/−2", "above_valence_edge_in_hse06_ev": 1.97, "below_conduction_edge_in_hse06_ev": 2.65, "above_valence_edge_in_r2scan_ev": 1.4, "notes_on_hse06": ["Here a carrier lies mainly on the film's atoms beyond the defect's first neighbours at charge −1, in a trap that the film has anyway or that the defect made."]}, {"charges": "0/−2", "above_valence_edge_in_hse06_ev": 2.02, "below_conduction_edge_in_hse06_ev": 2.61, "above_valence_edge_in_r2scan_ev": 1.31}], "states_in_hse06": [{"charge": "0", "unpaired_electrons": 0, "carriers": "on or beside the defect", "lowest_of_the_charges_tried_at_fermi_levels": "below 2.02 eV", "formation_energy_in_r2scan_ev": 6.7, "bonds_of_the_added_Cd": "O at 2.02, O at 2.12, N at 2.15 Å", "new_bonds_between_anions": ["N17–N41 at 1.50 Å"], "other_minima": [{"uncorrected_energy_over_this_in_hse06_ev": 1.08, "unpaired_electrons": 2, "carriers": "some trapped elsewhere in the film"}], "unpaired_electrons_tried_in_either_method": [0, 2], "starts": {"HSE06": 3, "r²SCAN": 24}, "largest_force_ev_per_angstrom": 0.014, "relaxed_positions_of_atoms_that_moved_over_0.15_angstrom": {"N1": [5.7, 0.5, 3.8], "N3": [4.83, 7.45, 3.89], "N6": [2.43, 7.47, 5.41], "N7": [6.48, 10.75, 1.12], "N10": [6.85, 6.47, 5.86], "N11": [1.08, 10.55, 1.2], "N14": [4.72, 7.09, 9.81], "N15": [2.72, 8.32, 8.13], "N17": [4.95, 8.42, 6.42], "N19": [3.84, 10.88, 1.97], "N25": [10.02, 0.97, 4.58], "N28": [9.9, 10.46, 7.46], "N30": [0.27, 9.3, 9.43], "N34": [3.85, 5.92, 7.34], "N38": [4.36, 9.96, 9.94], "N41": [4.77, 9.73, 5.7], "N43": [7.01, 9.01, 4.56], "O45": [1.01, 5.58, 6.67], "O46": [1.33, 10.51, 7.32], "O48": [5.16, 8.42, 1.31], "O49": [2.3, 8.95, 3.15], "O50": [10.41, 1.23, 1.78], "O53": [4.63, 11.84, 7.61], "O54": [6.64, 0.35, 9.13], "O56": [7.79, 3.89, 1.82], "O57": [3.54, 3.37, 6.29], "O60": [9.0, 10.05, 2.86], "O61": [8.04, 1.46, 2.76], "O62": [2.47, 0.46, 3.79], "O63": [4.51, 1.65, 10.03], "O64": [5.74, 2.28, 1.88], "O65": [7.81, 4.97, 4.03], "Si68": [4.9, 10.01, 0.94], "Si69": [5.95, 7.8, 5.17], "Si74": [4.06, 0.82, 3.43], "Si76": [3.57, 8.41, 9.65], "Si84": [6.26, 10.46, 5.19], "Si87": [3.5, 7.51, 6.8], "Si88": [8.62, 8.95, 4.0], "Si91": [3.25, 4.24, 7.65], "Si93": [6.58, 0.96, 2.37], "Si95": [5.0, 0.47, 9.01], "Si106": [1.16, 9.04, 7.91], "Cd110": [3.12, 10.89, 6.47]}}, {"charge": "−1", "unpaired_electrons": 1, "carriers": "some trapped elsewhere in the film", "formation_energy_in_r2scan_ev": 7.92, "correction_included_in_hse06_ev": 0.2, "bonds_of_the_added_Cd": "O at 2.01, N at 2.06, O at 2.12 Å", "atoms_with_most_spin": [{"atom": "N17", "spin": 0.76, "from_the_added_atom_angstrom": 3.4, "bonds": "Si at 1.72, Si at 1.73 Å"}], "other_minima": [{"uncorrected_energy_over_this_in_hse06_ev": 0.28, "unpaired_electrons": 1}], "unpaired_electrons_tried_in_either_method": [1], "starts": {"HSE06": 4, "r²SCAN": 11}, "largest_force_ev_per_angstrom": 0.01, "relaxed_positions_of_atoms_that_moved_over_0.15_angstrom": {"N10": [6.83, 6.54, 5.86], "N15": [2.67, 8.22, 8.16], "N17": [4.94, 8.19, 6.61], "N19": [3.99, 10.73, 2.09], "N28": [9.9, 10.5, 7.43], "N30": [0.24, 9.26, 9.44], "N38": [4.33, 9.89, 9.98], "N41": [4.57, 10.55, 5.11], "O46": [1.3, 10.48, 7.39], "O48": [5.25, 8.37, 1.3], "O49": [2.25, 8.99, 3.21], "O53": [4.35, 11.77, 7.7], "O56": [7.75, 3.97, 1.86], "O63": [4.58, 1.59, 10.09], "O65": [7.8, 5.01, 4.09], "Si68": [4.96, 9.95, 0.96], "Si69": [5.88, 7.88, 5.21], "Si74": [4.29, 0.59, 3.64], "Si76": [3.55, 8.35, 9.67], "Si95": [4.91, 0.39, 9.02], "Si106": [1.14, 8.99, 7.93], "Cd110": [2.97, 10.92, 6.35]}}, {"charge": "−2", "unpaired_electrons": 0, "lowest_of_the_charges_tried_at_fermi_levels": "above 2.02 eV", "formation_energy_in_r2scan_ev": 9.32, "correction_included_in_hse06_ev": 0.72, "bonds_of_the_added_Cd": "N at 2.01, O at 2.01, O at 2.12 Å", "other_minima": [{"uncorrected_energy_over_this_in_hse06_ev": 0.15, "unpaired_electrons": 0}], "unpaired_electrons_tried_in_either_method": [0], "starts": {"HSE06": 3, "r²SCAN": 9}, "largest_force_ev_per_angstrom": 0.01, "relaxed_positions_of_atoms_that_moved_over_0.15_angstrom": {"N10": [6.91, 6.54, 5.81], "N15": [2.63, 8.16, 8.21], "N17": [4.88, 8.23, 6.65], "N19": [4.0, 10.74, 2.09], "N28": [9.9, 10.5, 7.42], "N30": [0.22, 9.24, 9.46], "N34": [3.72, 5.78, 7.39], "N38": [4.32, 9.87, 10.0], "N41": [4.56, 10.73, 5.1], "O46": [1.31, 10.42, 7.4], "O48": [5.27, 8.36, 1.31], "O53": [4.24, 11.78, 7.77], "O56": [7.78, 3.97, 1.82], "O63": [4.61, 1.59, 10.12], "O64": [5.8, 2.37, 1.67], "O65": [7.81, 4.96, 4.05], "Si68": [4.96, 9.94, 0.96], "Si95": [4.88, 0.38, 9.04], "Si106": [1.12, 8.94, 7.95], "Cd110": [3.05, 10.65, 6.42]}}]}